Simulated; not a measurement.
{"series": "A film of tetragonal (P4mm) PbTiO₃ (001), 17 cation planes thick, ending in PbO, at the polar bulk's lattice, between two like electrodes, with La in place of all the outermost cations at the top face", "what_changes": "both electrodes", "about": "These values are gathered from the members' own records, and the series may have further members that aren't given here. A pair of members is compared in the methods that have both. The methods disagree on it if two put it in opposite orders, each by more than any stated margin, and it's otherwise too close to tell if one is within that margin. Signs are counted likewise. A percentage is null where the mean size is within the margin. Agreement between methods doesn't show that they're right.", "quantities": [{"quantity": "the electron barrier at the top electrode, with the polarisation pointing away from it, with HSE06's band edges, in eV", "methods_and_checks": ["Each is a shorted, periodic stack at 0 K, relaxed in r²SCAN+rVV10 in VASP from one domain, with interfaces that the learned potential PET-MAD proposed. The other methods are single points on that structure. The electrodes are strained onto the film, by amounts and in cells that can differ between members. An alloy is one ordered arrangement. A stack with an electrode of pure Fe, Co or Ni has collinear spin, and any other has no spin, even if it's magnetic. A barrier is the distance from the Fermi level to the film's band edge, extrapolated to its outermost cations along the straight line of the electrostatic potential at its middle's atoms, whose slope is the field. In a polar (001) fluorite that line is fitted with a tail from each face, which falls to 31% a plane, so its field is the one that the middle would have without the faces' distortions. The values with HSE06's edges are r²SCAN+rVV10's, moved by HSE06's shift of the edge in the film's bulk, so for one bulk their changes are r²SCAN+rVV10's own. These ideal interfaces miss our marks against measured ones, which are rough, oxidised and full of defects. Our 52 barriers with HSE06's edges are a mean of 0.6 eV (28%) off, counting three that we couldn't calculate as wholly wrong, and their changes between electrodes 0.47 eV (94%), with 71% of signs right. In GaN the Fermi level always came out too near the valence band, by up to 1.2 eV. In our own tests, HSE06 in the whole stack differed from its edges alone by a mean of 0.15 eV, and by up to 0.7 (25%). An electrode twice as thick moved two stacks' barriers by up to 0.07 eV (3%), and Quantum ESPRESSO matched VASP's PBEsol barriers to a mean of 0.01 eV (under 1%). Faces of nearly the same energy can have very different barriers, and the search can miss a lower one. Between HfO₂, Hf₀.₅Zr₀.₅O₂ and ZrO₂ on one electrode, beyond the usual shift between those films, 30% of the barriers differed by over 0.25 eV (14% of their mean), and the worst by 2.5 eV, which can reverse the change on switching. So such a difference may come from the face that was found, and not from the film or electrode."], "members": [{"member": "Pt(001)", "note": "Its cell has 15 Å², with an electrode strained by up to 1%. It has doubts on the k-mesh and carriers that may spill into the film in r²SCAN+rVV10. ", "HSE06's edges on r²SCAN+rVV10's line-up": 2.32}, {"member": "RuO₂-ended SrRuO₃(001)", "note": "Its cell has 15 Å², with an electrode strained by up to 1%. Polarised upwards: Its polarisation reversed. The film is reconstructed at both faces, which can move a barrier by several tenths of an eV. It has doubts on the k-mesh, spin and carriers that may spill into the film in r²SCAN+rVV10. ", "HSE06's edges on r²SCAN+rVV10's line-up": 1.31}]}, {"quantity": "the electron barrier at the top electrode, with the polarisation pointing away from it, in eV", "methods_and_checks": ["Each is a shorted, periodic stack at 0 K, relaxed in r²SCAN+rVV10 in VASP from one domain, with interfaces that the learned potential PET-MAD proposed. The other methods are single points on that structure. The electrodes are strained onto the film, by amounts and in cells that can differ between members. An alloy is one ordered arrangement. A stack with an electrode of pure Fe, Co or Ni has collinear spin, and any other has no spin, even if it's magnetic. A barrier is the distance from the Fermi level to the film's band edge, extrapolated to its outermost cations along the straight line of the electrostatic potential at its middle's atoms, whose slope is the field. In a polar (001) fluorite that line is fitted with a tail from each face, which falls to 31% a plane, so its field is the one that the middle would have without the faces' distortions. These ideal interfaces miss our marks against measured ones, which are rough, oxidised and full of defects. Our 52 barriers with HSE06's edges are a mean of 0.6 eV (28%) off, counting three that we couldn't calculate as wholly wrong, and their changes between electrodes 0.47 eV (94%), with 71% of signs right. In GaN the Fermi level always came out too near the valence band, by up to 1.2 eV. In our own tests, HSE06 in the whole stack differed from its edges alone by a mean of 0.15 eV, and by up to 0.7 (25%). An electrode twice as thick moved two stacks' barriers by up to 0.07 eV (3%), and Quantum ESPRESSO matched VASP's PBEsol barriers to a mean of 0.01 eV (under 1%). Faces of nearly the same energy can have very different barriers, and the search can miss a lower one. Between HfO₂, Hf₀.₅Zr₀.₅O₂ and ZrO₂ on one electrode, beyond the usual shift between those films, 30% of the barriers differed by over 0.25 eV (14% of their mean), and the worst by 2.5 eV, which can reverse the change on switching. So such a difference may come from the face that was found, and not from the film or electrode."], "members": [{"member": "Pt(001)", "note": "Its cell has 15 Å², with an electrode strained by up to 1%. It has doubts on the k-mesh and carriers that may spill into the film in r²SCAN+rVV10. ", "r²SCAN+rVV10": 1.8, "PBEsol": 1.52, "LDA": 1.45, "RPBE": 1.58, "TASK": 2.12}, {"member": "RuO₂-ended SrRuO₃(001)", "note": "Its cell has 15 Å², with an electrode strained by up to 1%. Polarised upwards: Its polarisation reversed. The film is reconstructed at both faces, which can move a barrier by several tenths of an eV. It has doubts on the k-mesh, spin and carriers that may spill into the film in r²SCAN+rVV10. ", "r²SCAN+rVV10": 0.79, "PBEsol": 0.5, "LDA": 0.45, "RPBE": 0.58}], "agreement": {"margin": 0.05, "all methods": {"on_each_member's_sign": {"agree": 2, "disagree": 0}, "on_each_pair's_order": {"agree": 1, "disagree": 0}}, "PBEsol against r²SCAN+rVV10": {"on_each_member's_sign": {"agree": 2, "disagree": 0}, "on_each_pair's_order": {"agree": 1, "disagree": 0}, "mean_difference": -0.285, "mean_absolute_difference_as_percent_of_the_mean_size": 22.0, "mean_absolute_difference_in_changes_between_members_as_percent_of_their_mean_size": 1.0}, "LDA against r²SCAN+rVV10": {"on_each_member's_sign": {"agree": 2, "disagree": 0}, "on_each_pair's_order": {"agree": 1, "disagree": 0}, "mean_difference": -0.345, "mean_absolute_difference_as_percent_of_the_mean_size": 26.6, "mean_absolute_difference_in_changes_between_members_as_percent_of_their_mean_size": 1.0}, "RPBE against r²SCAN+rVV10": {"on_each_member's_sign": {"agree": 2, "disagree": 0}, "on_each_pair's_order": {"agree": 1, "disagree": 0}, "mean_difference": -0.215, "mean_absolute_difference_as_percent_of_the_mean_size": 16.6, "mean_absolute_difference_in_changes_between_members_as_percent_of_their_mean_size": 1.0}}}, {"quantity": "the upward polarisation in the film's middle, as a share of the bulk's at the same strain, after relaxing from the upward state", "methods_and_checks": ["Each is a shorted, periodic stack at 0 K, relaxed in r²SCAN+rVV10 in VASP from one domain, with interfaces that the learned potential PET-MAD proposed. The other methods are single points on that structure. The electrodes are strained onto the film, by amounts and in cells that can differ between members. An alloy is one ordered arrangement. A stack with an electrode of pure Fe, Co or Ni has collinear spin, and any other has no spin, even if it's magnetic. The barriers' changes on switching also miss our mark. Eight are a mean of 0.7 eV (130%) from measured ones, which is worse than guessing no change. SrRuO₃'s screening length on BaTiO₃ is 2.1 and 3.4 times two measured ones. An electrode twice as thick moved two stacks' changes by 0.05 eV (14 and 10%). Faces of nearly the same energy can have very different barriers, and the search can miss a lower one. Between HfO₂, Hf₀.₅Zr₀.₅O₂ and ZrO₂ on one electrode, beyond the usual shift between those films, 30% of the barriers differed by over 0.25 eV (14% of their mean), and the worst by 2.5 eV, which can reverse the change on switching. So such a difference may come from the face that was found, and not from the film or electrode."], "members": [{"member": "Pt(001)", "note": "Its cell has 15 Å², with an electrode strained by up to 1%. It has doubts on the k-mesh and carriers that may spill into the film in r²SCAN+rVV10. ", "r²SCAN+rVV10": 0.64}, {"member": "RuO₂-ended SrRuO₃(001)", "note": "Its cell has 15 Å², with an electrode strained by up to 1%. Polarised upwards: Its polarisation reversed. The film is reconstructed at both faces, which can move a barrier by several tenths of an eV. It has doubts on the k-mesh, spin and carriers that may spill into the film in r²SCAN+rVV10. ", "r²SCAN+rVV10": -0.86}]}, {"quantity": "the downward polarisation in the film's middle, as a share of the bulk's at the same strain, after relaxing from the downward state", "methods_and_checks": ["Each is a shorted, periodic stack at 0 K, relaxed in r²SCAN+rVV10 in VASP from one domain, with interfaces that the learned potential PET-MAD proposed. The other methods are single points on that structure. The electrodes are strained onto the film, by amounts and in cells that can differ between members. An alloy is one ordered arrangement. A stack with an electrode of pure Fe, Co or Ni has collinear spin, and any other has no spin, even if it's magnetic. The barriers' changes on switching also miss our mark. Eight are a mean of 0.7 eV (130%) from measured ones, which is worse than guessing no change. SrRuO₃'s screening length on BaTiO₃ is 2.1 and 3.4 times two measured ones. An electrode twice as thick moved two stacks' changes by 0.05 eV (14 and 10%). Faces of nearly the same energy can have very different barriers, and the search can miss a lower one. Between HfO₂, Hf₀.₅Zr₀.₅O₂ and ZrO₂ on one electrode, beyond the usual shift between those films, 30% of the barriers differed by over 0.25 eV (14% of their mean), and the worst by 2.5 eV, which can reverse the change on switching. So such a difference may come from the face that was found, and not from the film or electrode."], "members": [{"member": "Pt(001)", "note": "Its cell has 15 Å², with an electrode strained by up to 1%. It has doubts on the k-mesh and carriers that may spill into the film in r²SCAN+rVV10. ", "r²SCAN+rVV10": 0.9}, {"member": "RuO₂-ended SrRuO₃(001)", "note": "Its cell has 15 Å², with an electrode strained by up to 1%. Polarised upwards: Its polarisation reversed. The film is reconstructed at both faces, which can move a barrier by several tenths of an eV. It has doubts on the k-mesh, spin and carriers that may spill into the film in r²SCAN+rVV10. ", "r²SCAN+rVV10": 0.87}]}]}